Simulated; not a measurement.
{"series": "Grain boundaries in Al (fcc): twist on (001)", "what_changes": "the twist angle", "about": "These values are gathered from the members' own records, and the series may have further members that aren't given here. A pair of members is compared in the methods that have both. The methods disagree on it if two put it in opposite orders, each by more than any stated margin, and it's otherwise too close to tell if one is within that margin. Signs are counted likewise. A percentage is null where the mean size is within the margin. Agreement between methods doesn't show that they're right.", "quantities": [{"quantity": "the boundary's energy, in J/m²", "methods_and_checks": ["DFT at 0 K in the DFT code, on the lowest form that a search with potentials found, but for any that was set aside. r²SCAN relaxed it, and PBEsol and RPBE are single points, scaled to their own bulk volumes. The parted faces keep the boundary's repeat, with no larger reconstruction, and may keep part of the boundary. This sort missed its lab check, of clean boundaries in metals. The median of three of our higher-energy boundaries stood for a polycrystal. The energies were measured hot, and ours are at 0 K. Works of separation are unchecked."], "members": [{"member": "22.6°, Σ13 (001) twist boundary", "r²SCAN": 0.477, "PBEsol": 0.395, "RPBE": 0.347}, {"member": "36.9°, Σ5 (001) twist boundary", "r²SCAN": 0.483, "PBEsol": 0.409, "RPBE": 0.354}], "agreement": {"margin": 0.02, "all methods": {"on_each_member's_sign": {"agree": 2, "disagree": 0}, "on_each_pair's_order": {"agree": 0, "disagree": 0, "too_close_to_tell": 1}}, "PBEsol against r²SCAN": {"on_each_member's_sign": {"agree": 2, "disagree": 0}, "on_each_pair's_order": {"agree": 0, "disagree": 0, "too_close_to_tell": 1}, "mean_difference": -0.078, "mean_absolute_difference_as_percent_of_the_mean_size": 16.2, "mean_absolute_difference_in_changes_between_members_as_percent_of_their_mean_size": null}, "RPBE against r²SCAN": {"on_each_member's_sign": {"agree": 2, "disagree": 0}, "on_each_pair's_order": {"agree": 0, "disagree": 0, "too_close_to_tell": 1}, "mean_difference": -0.13, "mean_absolute_difference_as_percent_of_the_mean_size": 27.0, "mean_absolute_difference_in_changes_between_members_as_percent_of_their_mean_size": null}}}, {"quantity": "the work of separation, in J/m²", "methods_and_checks": ["DFT at 0 K in the DFT code, on the lowest form that a search with potentials found, but for any that was set aside. r²SCAN relaxed it, and PBEsol and RPBE are single points, scaled to their own bulk volumes. The parted faces keep the boundary's repeat, with no larger reconstruction, and may keep part of the boundary. This sort missed its lab check, of clean boundaries in metals. The median of three of our higher-energy boundaries stood for a polycrystal. The energies were measured hot, and ours are at 0 K. Works of separation are unchecked."], "members": [{"member": "22.6°, Σ13 (001) twist boundary", "r²SCAN": 1.67, "PBEsol": 1.79, "RPBE": 1.38}, {"member": "36.9°, Σ5 (001) twist boundary", "r²SCAN": 1.65, "PBEsol": 1.76, "RPBE": 1.36}], "agreement": {"margin": 0.04, "all methods": {"on_each_member's_sign": {"agree": 2, "disagree": 0}, "on_each_pair's_order": {"agree": 0, "disagree": 0, "too_close_to_tell": 1}}, "PBEsol against r²SCAN": {"on_each_member's_sign": {"agree": 2, "disagree": 0}, "on_each_pair's_order": {"agree": 0, "disagree": 0, "too_close_to_tell": 1}, "mean_difference": 0.115, "mean_absolute_difference_as_percent_of_the_mean_size": 6.9, "mean_absolute_difference_in_changes_between_members_as_percent_of_their_mean_size": null}, "RPBE against r²SCAN": {"on_each_member's_sign": {"agree": 2, "disagree": 0}, "on_each_pair's_order": {"agree": 0, "disagree": 0, "too_close_to_tell": 1}, "mean_difference": -0.29, "mean_absolute_difference_as_percent_of_the_mean_size": 17.5, "mean_absolute_difference_in_changes_between_members_as_percent_of_their_mean_size": null}}}, {"quantity": "the excess volume, in Å³/Å²", "methods_and_checks": ["DFT at 0 K in the DFT code, on the lowest form that a search with potentials found, but for any that was set aside. r²SCAN relaxed it, and PBEsol and RPBE are single points, scaled to their own bulk volumes. The parted faces keep the boundary's repeat, with no larger reconstruction, and may keep part of the boundary. This sort missed its lab check, of clean boundaries in metals. The median of three of our higher-energy boundaries stood for a polycrystal. The energies were measured hot, and ours are at 0 K. Works of separation are unchecked."], "members": [{"member": "22.6°, Σ13 (001) twist boundary", "r²SCAN": 0.27}, {"member": "36.9°, Σ5 (001) twist boundary", "r²SCAN": 0.28}]}]}